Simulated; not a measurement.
{"title": "The resistivity that dilute Cl adds to RhSi", "method": "Plane-wave PAW DFT in our DFT code, at 570 eV with a Fermi–Dirac smearing of 0.1 eV. In a small cell of 64 sites, r²SCAN relaxed each defect from one or more shaken starts with no symmetry, and the lowest end was searched for lower electronic and magnetic states in each functional but LAK, which is run without spin, and only where r²SCAN finds no moment. A moment that gains under 0.01 eV is dropped. That form, and up to two within 0.2 eV of it, were then relaxed with their symmetry held in a large cell of 192 sites at the crystal's own lattice, which chose between them. The resistivity is that of a lone defect in the infinite metal, to all orders in the large cell's self-consistent potential (on 3×3×3 k-points), and is averaged over its equivalent sites and orientations. One at.% is one defect for each 100 of the crystal's atoms. Between the sites, a separate search in that small cell began from the host's own relaxed interstitials, with the guest in the place of a neighbouring host atom. Up to five of its lowest new ends were further starts, and were ranked in the large cell too. One is taken if it's lower by about 0.02 eV or more. PBEsol, RPBE and LAK take the same structure, scaled to their own volume of the crystal. It's the cold, dilute limit, with no phonons, clusters or Kondo effect, and with no spin–orbit coupling unless that is named.", "our tests": "In our r²SCAN tests on about ten symmetric defects in six good metals, a denser mesh or a smearing of 0.04 eV changed the resistivity by at most 2%, and a cell of half the size by at most 4% (or 5% for one very weak scatterer). On 28 impurities' places, about twice as many fresh starts of the same kinds found nothing lower by more than about 0.01 eV, but other kinds of start often did. The functionals' spread is no bound on the error. Every guest between the sites also had a separate search, which began with it in a host atom's place. That found a lower form for about one in twelve, all in compounds, and their records give that form or tell of it. About half of all the guests between the sites also had a wider search in VASP, which led to a form lower than ours for about 4% of them, so some of the rest probably have one too. Where H, B, C, N, O, F, P, S, Cl or Ar stands for a host atom, it was also searched from farther off that site. That found a lower form or pair at about one site in five, as their records say. Other guests had that search only in a few roomy hosts. About 600 of the searched sites also had a wider search in VASP, which led to a still lower form or pair at about 4% of them, so some of the rest probably have one too.", "lab check": "This method passed its lab check on elemental metals. The main method differed from the measured residual resistivities of 67 solutes and vacancies, in 12 elemental metals, by 30% on average, where our limit for passing is 35%. The 6 vacancies were off by a factor of 1.6 on average (5 too high), and the 12 solutes in cobalt by a factor of 1.6 on average (11 too low). The worst was a magnetic solute, too low by a factor of 4.9 in r²SCAN, but within a quarter in three other functionals. The main method differed from 6 less certain values, among them Ru's only two, by a factor of 2.3 on average. We found no measurement for Rh, Ir or a compound.", "host": {"formula": "RhSi", "structure": "MnP type", "space group": "Pnma (62)", "a, b and c in r²SCAN, Å": [5.545, 3.095, 6.372]}, "defects": [{"defect": "Cl as an extra atom that has pushed Si off its site", "the added resistivity in the dilute limit, in µΩ·cm per at.%, as a mean over directions": {"r²SCAN": 235.0, "PBEsol": 241.0, "RPBE": 254.0, "LAK": 244.0}, "the methods' range, as % of their mean": 8, "that resistivity along each axis, in r²SCAN": {"a": 483.0, "b": 77.9, "c": 143.0}, "that resistivity from the small cell, in r²SCAN": {"relaxed": 207.0}, "the relaxed defect, in r²SCAN": {"nearest atoms' distances from it, Å (and those of their sites in the perfect crystal)": ["1 Rh at 2.26 (2.11)", "2 Rh at 2.37 (2.19)", "1 Si at 2.70 (0.49)", "1 Rh at 2.71 (2.73)"], "largest move of a host atom, Å": 2.21, "its distance from the nearest site, which is Si's, Å": 0.49, "host atoms that moved over 1 Å": ["Si by 2.21 Å, to 1.89 Å from the nearest site, which is Si's"], "swelling of the crystal at a fixed number of sites, Å³, from the stress": 20.7, "Bader charge, e": -0.45, "host atoms' median Bader charges, e": {"Si": 0.81, "Rh": -0.81}}, "search": {"starts": 6, "of which ended in this form": 1, "next lowest ends, in r²SCAN": [{"eV higher, in the large cell": 0.06, "nearest atoms": {"Rh": 2, "Si": 1}, "shortest distance, Å": 2.21}, {"eV higher, in the large cell": 0.25, "nearest atoms": {"Si": 1, "Rh": 3}, "shortest distance, Å": 2.13}, {"eV higher, in the small cell": 0.56, "nearest atoms": {"Rh": 4, "Si": 1}, "shortest distance, Å": 2.24}]}, "doubts": ["Some of these results are doubtful; see the notes after them."], "notes_on_the_results": {"doubts": ["Defects add very much in this crystal, as they do in semimetals. The value is only the slope at vanishing concentration, with the pure, cold crystal's Fermi level. A whole at.% would shift and blur the bands, and may add far less, as it may at room temperature.", "A host atom has moved 2.21 Å from its site, so the method is less reliable for it.", "Its r²SCAN energy of formation is about 0.3 eV lower than in the small cell, and so may not have converged.", "Even the large cell's outer half moves by 0.04 Å (rms), where under 0.01 is usual, so the defect's resistivity and energy may depend on the cell."]}}, {"defect": "Cl on the Si site", "the added resistivity in the dilute limit, in µΩ·cm per at.%, as a mean over directions": {"r²SCAN": 248.0, "PBEsol": 262.0, "RPBE": 267.0, "LAK": 245.0}, "the methods' range, as % of their mean": 9, "that resistivity along each axis, in r²SCAN": {"a": 530.0, "b": 57.2, "c": 158.0}, "that resistivity from the small cell, in r²SCAN": {"relaxed": 245.0, "with the host's atoms left on their sites": 222.0}, "the relaxed defect, in r²SCAN": {"nearest atoms' distances from it, Å (and those of their sites in the perfect crystal)": ["1 Rh at 2.42 (2.38)", "2 Rh at 2.54 (2.40)", "2 Rh at 2.58 (2.43)", "1 Rh at 2.62 (2.59)", "2 Si at 2.87 (2.78)"], "largest move of a host atom, Å": 0.2, "distance from the site's middle, Å": 0.14, "swelling of the crystal at a fixed number of sites, Å³, from the stress": 6.0, "Bader charge, e": -0.48, "host atoms' median Bader charges, e": {"Si": 0.81, "Rh": -0.81}}, "search": {"starts": 2, "of which ended in this form": 2}, "doubts": ["Some of these results are doubtful; see the notes after them."], "notes_on_the_results": {"doubts": ["Defects add very much in this crystal, as they do in semimetals. The value is only the slope at vanishing concentration, with the pure, cold crystal's Fermi level. A whole at.% would shift and blur the bands, and may add far less, as it may at room temperature."]}}, {"defect": "Cl bound to a vacancy on the Rh site", "the added resistivity in the dilute limit, in µΩ·cm per at.%, as a mean over directions": {"r²SCAN": 235.0, "PBEsol": 240.0, "RPBE": 246.0, "LAK": 238.0}, "the methods' range, as % of their mean": 5, "that resistivity along each axis, in r²SCAN": {"a": 503.0, "b": 52.8, "c": 150.0}, "that resistivity from the small cell, in r²SCAN": {"relaxed": 189.0, "with the host's atoms left on their sites": 155.0}, "the relaxed defect, in r²SCAN": {"nearest atoms' distances from it, Å (and those of their sites in the perfect crystal)": ["2 Si at 2.25 (1.90)", "1 Rh at 2.34 (2.28)", "1 Si at 2.68 (2.26)"], "largest move of a host atom, Å": 0.42, "distance from the site's middle, Å": 0.75, "swelling of the crystal at a fixed number of sites, Å³, from the stress": 11.1, "Bader charge, e": -0.86, "host atoms' median Bader charges, e": {"Si": 0.81, "Rh": -0.81}}, "search": {"starts": 2, "of which ended in this form": 1, "next lowest ends, in r²SCAN": [{"eV higher, in the large cell": 0.2, "nearest atoms": {"Rh": 1, "Si": 5}, "shortest distance, Å": 2.3}]}, "doubts": ["Some of these results are doubtful; see the notes after them."], "notes_on_the_results": {"doubts": ["Defects add very much in this crystal, as they do in semimetals. The value is only the slope at vanishing concentration, with the pure, cold crystal's Fermi level. A whole at.% would shift and blur the bands, and may add far less, as it may at room temperature.", "The small cell's value is 20% lower, so the large one's may not have converged.", "Even the large cell's outer half moves by 0.03 Å (rms), where under 0.01 is usual, so the defect's resistivity and energy may depend on the cell."]}}], "where it sits": {"about": "Each place's energy over the lowest one's, in eV, with any host atom that it replaces returned to the crystal. Vibrations are left out, and this doesn't say how much dissolves. The energies depend on the host's chemical potentials, and are given at the two outer bounds, where one of its own point defects costs nothing. A compound that forms a second phase first can stop an eV or more short of either. A functional is left out if those defects lack it, or if in it they would form by themselves. A place that is lowest at both bounds is lowest at any composition, and otherwise these don't settle it.", "at the bound that is rich in Rh": {"as an extra atom that has pushed Si off its site": {"r²SCAN": 4.33, "PBEsol": 4.29, "RPBE": 4.02}, "on the Si site": {"r²SCAN": 0.0, "PBEsol": 0.0, "RPBE": 0.0}, "bound to a vacancy on the Rh site": {"r²SCAN": 4.53, "PBEsol": 4.31, "RPBE": 4.0}}, "at the bound that is rich in Si": {"as an extra atom that has pushed Si off its site": {"r²SCAN": 2.9, "PBEsol": 2.99, "RPBE": 2.87}, "on the Si site": {"r²SCAN": 1.68, "PBEsol": 1.71, "RPBE": 1.68}, "bound to a vacancy on the Rh site": {"r²SCAN": 0.0, "PBEsol": 0.0, "RPBE": 0.0}}, "halfway between those": {"as an extra atom that has pushed Si off its site": {"r²SCAN": 2.78, "PBEsol": 2.78, "RPBE": 2.61}, "on the Si site": {"r²SCAN": 0.0, "PBEsol": 0.0, "RPBE": 0.0}, "bound to a vacancy on the Rh site": {"r²SCAN": 1.42, "PBEsol": 1.3, "RPBE": 1.16}}}, "series": ["The resistivity of Cl between the sites in conductors for wiring (those whose own defects typically add over 60 µΩ·cm per at.%)", "The resistivity of foreign atoms between the sites of RhSi", "The resistivity of Cl in place of an atom in conductors for wiring (those whose own defects typically add over 60 µΩ·cm per at.%)", "The resistivity of foreign atoms on the Si site of RhSi", "The resistivity of foreign atoms on the Rh site of RhSi"], "structures, in r²SCAN": {"crystal": {"primitive vectors, Å": [[0.0, -3.0947, 0.0], [-5.545, 0.0, 0.0], [0.0, 0.0, -6.3721]], "atoms, Å": ["Si -1.7534 -2.3211 -0.3642", "Si -3.7915 -0.7737 -6.008", "Si -4.5259 -2.3211 -2.8219", "Si -1.0191 -0.7737 -3.5502", "Rh -2.7604 -2.3211 -4.4763", "Rh -2.7846 -0.7737 -1.8959", "Rh -5.5329 -2.3211 -5.0819", "Rh -0.0121 -0.7737 -1.2902"], "supercell, in primitive vectors": [[-3, 2, 0], [-3, -2, 0], [3, 0, 2]]}, "Cl as an extra atom that has pushed Si off its site": {"place in the crystal, Å": [-4.279, -0.774, -5.989], "nearest atoms, from there": ["Cl 0 0 0", "Rh -1.326 0 -1.835", "Rh -1.229 1.799 0.921", "Rh -1.229 -1.799 0.921", "Si 2.674 0 0.335", "Rh 1.564 0 -2.209", "Rh 1.619 1.762 1.53", "Rh 1.619 -1.762 1.53", "Si -2.242 0 2.353", "Si 0.489 -3.239 -0.049", "Si 0.489 3.239 -0.049", "Si 2.538 1.862 -0.935", "Si 2.538 -1.862 -0.935", "Si -3.035 1.599 -0.764", "Si -3.035 -1.599 -0.764", "Si -0.214 1.582 3.162", "Si -0.214 -1.582 3.162", "Si -0.249 1.612 -3.209", "Si -0.249 -1.612 -3.209", "Rh -1.287 -3.171 -1.691", "Rh -1.287 3.171 -1.691", "Si 3.374 0 2.571", "Rh 1.467 3.293 -2.34", "Rh 1.467 -3.293 -2.34", "Rh 1.512 0 4.025"]}, "Cl on the Si site": {"place in the crystal, Å": [-1.753, -2.321, -0.364], "nearest atoms, from there": ["Cl 0.127 0 -0.065", "Rh 1.787 0 1.695", "Rh -1.03 0 2.283", "Rh -1.07 -1.705 -1.594", "Rh -1.07 1.705 -1.594", "Rh 1.739 -1.735 -0.978", "Rh 1.739 1.735 -0.978", "Si -2.115 1.608 0.737", "Si -2.115 -1.608 0.737", "Si -0.012 -3.186 0.006", "Si -0.012 3.186 0.006", "Si 2.727 0 -2.399", "Si 0.729 1.573 3.193", "Si 0.729 -1.573 3.193", "Si -2.735 0 -2.423", "Si 0.73 -1.579 -3.226", "Si 0.73 1.579 -3.226", "Si 3.513 -1.571 0.71", "Si 3.513 1.571 0.71", "Rh -1.002 3.065 2.247", "Rh 1.769 -3.1 1.644", "Rh -1.002 -3.065 2.247", "Rh 1.769 3.1 1.644", "Rh -3.775 0 1.641", "Rh -0.997 0 -4.066", "Rh -3.814 1.558 -0.929", "Rh -3.814 -1.558 -0.929"]}, "Cl bound to a vacancy on the Rh site": {"place in the crystal, Å": [-2.76, -2.321, -4.476], "nearest atoms, from there": ["Cl -0.492 0 -0.571", "Si 1.711 -1.56 0.876", "Si 1.711 1.56 0.876", "Si -1.887 0 1.878", "Si -1.037 -1.892 -1.659", "Si -1.037 1.892 -1.659", "Rh 2.762 0 -0.666", "Rh -2.831 0 -0.498", "Si 1.278 0 -2.587", "Rh -0.056 -1.567 2.53", "Rh -0.056 1.567 2.53", "Rh 0.008 -3.229 0.009", "Rh 0.008 3.229 0.009", "Si -1.76 -3.126 1.647", "Si -1.76 3.126 1.647", "Si 1.043 3.184 -2.27", "Si 1.043 -3.184 -2.27", "Si 3.743 0 1.603", "Rh 0.004 1.611 -3.79", "Rh 0.004 -1.611 -3.79", "Si 0.97 0 4.076", "Rh 2.773 3.125 -0.615", "Rh 2.773 -3.125 -0.615", "Si -3.806 1.586 0.947", "Si -3.806 -1.586 0.947", "Rh -2.775 -3.143 -0.598", "Rh -2.775 3.143 -0.598"]}}, "run_times": ["r²SCAN relaxation of the perfect crystal in our DFT code (8 atoms): 25 s on 8 vCPUs (AMD EPYC).", "r²SCAN relaxations from several starts, without symmetry, in our DFT code, 5 runs (64 to 65 atoms): 372 to 3,429 s each on 16 vCPUs (AMD EPYC, AMD EPYC 9R45, Intel Xeon).", "r²SCAN relaxation in our DFT code, 6 runs (192 to 193 atoms): 398 to 1,312 s each on 16 vCPUs (AMD EPYC, AMD EPYC 9R45, Intel Xeon, Intel Xeon 6975P-C, Intel Xeon Platinum 8259CL).", "r²SCAN search for lower electronic states in our DFT code, 3 runs (64 to 65 atoms): 754 to 884 s each on 16 vCPUs (Intel Xeon, Intel Xeon 6975P-C, Intel Xeon Platinum 8488C).", "PBEsol stresses of the perfect crystal, for its volume, in our DFT code (8 atoms): 35 s on 8 vCPUs (AMD EPYC).", "PBEsol search for lower electronic states in our DFT code, 3 runs (64 to 65 atoms): 150 to 343 s each on 16 vCPUs (AMD EPYC, AMD EPYC 9755, Intel Xeon 6975P-C).", "RPBE stresses of the perfect crystal, for its volume, in our DFT code (8 atoms): 33 s on 8 vCPUs (AMD EPYC).", "RPBE search for lower electronic states in our DFT code, 3 runs (64 to 65 atoms): 345 to 518 s each on 16 vCPUs (Intel Xeon, Intel Xeon Platinum 8259CL, Intel Xeon Platinum 8488C).", "r²SCAN residual resistivity in our DFT code, 8 runs (64 to 193 atoms): 156 to 564 s each on 16 vCPUs (AMD EPYC, Intel Xeon, Intel Xeon 6975P-C).", "PBEsol residual resistivity in our DFT code, 3 runs (192 to 193 atoms): 291 to 404 s each on 16 vCPUs (AMD EPYC, AMD EPYC 9R45).", "RPBE residual resistivity in our DFT code, 3 runs (192 to 193 atoms): 296 to 735 s each on 16 vCPUs (AMD EPYC, Intel Xeon, Intel Xeon 6975P-C).", "LAK stresses of the perfect crystal, for its volume, in our DFT code (8 atoms): 53 s on 8 vCPUs (AMD EPYC).", "LAK residual resistivity in our DFT code, in which at least one calculation stopped for want of memory, 2 runs: 223 to 427 s each on 16 vCPUs (AMD EPYC).", "LAK residual resistivity in our DFT code, 2 runs (192 to 193 atoms): 28 to 40 s each on one H100.", "r²SCAN single point on the perfect supercell in our DFT code, 2 runs (64 to 192 atoms): 18 to 45 s each on 16 vCPUs (AMD EPYC).", "PBEsol single point on the perfect supercell in our DFT code (192 atoms): 60 s on 16 vCPUs (Intel Xeon).", "RPBE single point on the perfect supercell in our DFT code (192 atoms): 29 s on 16 vCPUs (AMD EPYC).", "r²SCAN stresses of the perfect crystal, for its volume, in our DFT code (8 atoms): 57 s on 8 vCPUs (AMD EPYC).", "LAK residual resistivity in our DFT code (192 atoms): 348 s on 16 vCPUs (AMD EPYC)."]}